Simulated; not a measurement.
{"series": "Guests making the same hops into vacancies of amorphous Ta₄N₅, in which only the guest changes", "guest": "Ru", "host": "amorphous Ta₄N₅", "what": "One Ru atom on a site of Ta, hopping into a vacancy of that site's element beside it. A real glass needn't diffuse by vacancies, which can close up, above all when it's warm.", "method": "Plane-wave PAW DFT in our DFT code, in neutral cells at the host's own lattice, with a Gaussian smearing of 0.1 eV and no vibrational terms. r²SCAN relaxed the atoms to about 0.025 eV/Å, and ran climbing-image elastic bands to 0.06, at the one k-point (¼, ¼, ¼) and without the program's default test that a top has only one unstable direction. Its energies are single points with a search for lower electronic states, on a shifted 2×2×2 mesh, with a smooth cutoff centred on 510 eV, and are extrapolated to no smearing. PBEsol and RPBE have the same structures, scaled to the host's volume in that functional, with no relaxation or search of their own, so a very low barrier can come out negative. They start from r²SCAN's state, or for a foreign guest from V to Ni afresh, with a moment on it.", "search": "The learned potential PET-MAD-S 1.6 tried 24 random vacancies, each with up to three of its nearest like atoms. 24 stayed open at both ends of a hop with a barrier, and each took its easiest such hop. r²SCAN ran 12 of them for the host's own atom, and these are among those that it confirmed. So they aren't a fair sample of all its sites, and probably favour that atom over a guest. A guest starts from that atom's band. The potential also relaxed three bowed paths for it, and r²SCAN ran the lowest that went another way, if that was about as low. Other neighbours' hops, and the vacancy's way back round the guest, weren't tried.", "definitions": "The substitution energy is that of exchanging a host atom for the guest, with both elements as reservoirs. It and the binding count from any lower state to which the host relaxed once its atom was put back (host_settled_by_eV). A vacancy's formation energy is against its own element too. The binding is positive where the guest makes the vacancy cheaper to form. The barrier is the path's top over its start. The activation over the host's own atom is the guest's barrier, less that atom's on the same hop and less the binding. An element's reference is its crystal, relaxed in each functional: hexagonal close-packed Ru; body-centred cubic Ta. A rate is (kT/h) exp(−barrier/kT), with that prefactor assumed, for a guest that is already at the start. It ignores the hop back, and so is no rate of diffusion. Neighbours lie within 0.45 Å of the sum of the two covalent radii. Charges and volumes are Bader's, and are null where the program warned of unstable basins at or beside the guest, and for Be, whose charges proved erratic. Moments are Hirshfeld's, and in a host that is otherwise no magnet a small one on the cell alone may be an artefact. atoms_near lists those within 3.6 Å of the guest, by their x, y and z from it in Å. band is at the one k-point, and gives each image's distance of the guest from its start in Å, and its energy in eV. Of the other bands, an unfinished one was usually stopped as too high, so its top is no saddle, and one to no well ends under 0.05 eV below its top. band's_warnings are the program's own codes. estimated_change_at_a_relaxed_volume_eV comes from the pressures and the bulk modulus, and isn't included in any value.", "lab_check": "This sort of host hasn't been checked. In metallic glasses, changes between guests in the main method's mean activation over the host's own atom missed those in measured activation energies of diffusion by 105% of their size.", "known_errors": "Sites differ, and one guest's barriers in one host scatter by a median 60% of their mean. A missed path leaves a barrier too high. Twice as many bowed paths from another seed moved 48 barriers by a mean of 0.000 eV (0.0% of their mean size). Going from the one k-point to the mesh moved 1309 barriers of voids and vacancies by a mean of 0.05 eV (5% of their mean size), and a 3×3×3 mesh then moved 16 voids' barriers by a mean of 0.02 eV (1% of their mean size). VASP's r²SCAN, on the same structures, differed from 23 barriers by a mean of 0.005 eV (0.5% of their mean size). The test of a top's order left 13 voids' barriers unchanged, 12 of them in metallic glasses. Three more, in trial cells of nitrides, gave no comparison, as the repeat found a lower start. No larger cell was tried.", "the_host": {"cells": "3 periodic cells with no surface, chosen from four or five for a low energy and no strong Bragg peak, though so small a cell can be partly ordered or demixed. Learned potentials quenched them from the melt (NEP89, under 1 GPa, at about 600 K/ps), with springs to keep hot anions from pairing. The learned PET-MAD-S 1.6 annealed each briefly and kept whichever of 330 or more local disturbances, swaps of unlike atoms among them, lowered it, and r²SCAN relaxed it to about zero stress. Such a glass can still settle further, and a deposited film can be more porous, less pure or crystalline.", "atoms_in_a_cell": {"N": 65, "Ta": 52}, "in_r²SCAN_without_spin": {"density_g_cm3": 12.26, "one_cell's_rough_bulk_modulus_GPa": 240, "states_at_the_Fermi_level_per_eV_and_atom": 0.22, "mean_Bader_charges_e": {"N": -1.66, "Ta": 2.08}}}, "over_the_hops": {"on_Ta_sites": {"substitution_energy_eV": {"count": 4, "mean": {"r²SCAN": 2.09, "PBEsol": 2.36, "RPBE": 2.02}, "r²SCAN's_range": [1.57, 2.46], "r²SCAN's_standard_error": 0.19, "methods'_agreement_beyond_0.05_eV": {"on_each_member's_sign": {"agree": 4, "disagree": 0}, "on_each_pair's_order": {"agree": 4, "disagree": 0, "too_close_to_tell": 2}}}, "binding_to_the_vacancy_eV": {"count": 3, "mean": {"PBEsol": -0.75, "RPBE": -0.68}, "r²SCAN's_range": [-1.17, -0.37], "r²SCAN's_standard_error": 0.23, "methods'_agreement_beyond_0.05_eV": {"on_each_member's_sign": {"agree": 3, "disagree": 0}, "on_each_pair's_order": {"agree": 3, "disagree": 0}}}, "barrier_eV": {"count": 4, "mean": {"PBEsol": 1.03, "RPBE": 1.03}, "r²SCAN's_range": [0.6, 2.02], "r²SCAN's_standard_error": 0.32, "methods'_agreement_beyond_0.05_eV": {"on_each_member's_sign": {"agree": 4, "disagree": 0}, "on_each_pair's_order": {"agree": 5, "disagree": 0, "too_close_to_tell": 1}}}, "activation_over_the_host's_own_atom_eV": {"count": 3, "mean": {"r²SCAN": 0.43, "PBEsol": 0.3, "RPBE": 0.29}, "r²SCAN's_range": [-0.25, 1.1], "r²SCAN's_standard_error": 0.39, "methods'_agreement_beyond_0.05_eV": {"on_each_member's_sign": {"agree": 3, "disagree": 0}, "on_each_pair's_order": {"agree": 3, "disagree": 0}}}}}, "hops": [{"hop": 1, "cell": 1, "between_sites_of": "Ta", "barrier_eV": {"r²SCAN": 0.6, "PBEsol": 0.56, "RPBE": 0.6}, "end_over_start_eV": {"r²SCAN": 0.25, "PBEsol": 0.28, "RPBE": 0.32}, "substitution_energy_eV": {"r²SCAN": 2.19, "PBEsol": 2.64, "RPBE": 2.21}, "binding_to_the_vacancy_eV": {"r²SCAN": -1.17, "PBEsol": -1.0, "RPBE": -0.9}, "activation_over_the_host's_own_atom_eV": {"r²SCAN": 0.43, "PBEsol": 0.06, "RPBE": 0.15}, "barrier_of_the_host's_own_atom_eV": {"r²SCAN": 1.34, "PBEsol": 1.49, "RPBE": 1.34}, "vacancy's_formation_energy_with_no_guest_eV": {"PBEsol": 1.95, "RPBE": 0.97}, "log10_of_the_hop's_rate_per_s": {"100 °C": {"r²SCAN": 4.8, "PBEsol": 5.4, "RPBE": 4.9, "spread": 0.6}, "400 °C": {"r²SCAN": 8.6, "PBEsol": 9.0, "RPBE": 8.7, "spread": 0.4}}, "in_r²SCAN": {"with_no_vacancy": {"distance_from_the_site_Å": 0.8, "neighbours": {"N": {"count": 4, "shortest_Å": 2.05, "mean_Å": 2.1}, "Ta": {"count": 7, "shortest_Å": 2.64, "mean_Å": 2.98}}, "charge_e": 0.43, "volume_Å³": 15.3, "moment_μB": 0.0}, "at_the_start": {"neighbours": {"N": {"count": 4, "shortest_Å": 2.09, "mean_Å": 2.12}, "Ta": {"count": 6, "shortest_Å": 2.65, "mean_Å": 2.96}}, "charge_e": 0.5, "volume_Å³": 15.7, "moment_μB": 0.0}, "at_the_top": {"neighbours": {"N": {"count": 4, "shortest_Å": 2.03, "mean_Å": 2.15}, "Ta": {"count": 6, "shortest_Å": 2.72, "mean_Å": 3.07}}, "charge_e": 0.61, "volume_Å³": 16.0, "moment_μB": 0.0, "atoms_near": "N 0.92 -0.93 1.55; N 0.66 -1.44 -1.40; N -0.13 1.82 -1.16; N -1.71 0.56 1.41; Ta -0.95 -2.51 -0.46; Ta -0.94 -0.93 2.41; Ta 1.86 -2.07 0.18; N -2.58 -1.20 -0.25; N 1.68 2.15 1.34; Ta 1.81 0.61 2.53; N -1.89 0.15 -2.86; Ta -0.42 -1.25 -3.20; N 3.26 -0.95 -0.98; Ta -1.20 2.10 2.59; N 0.04 0.46 3.54; N -1.35 -2.89 1.62"}, "moving_most_across_the_top": "the guest", "at_the_end": {"neighbours": {"N": {"count": 5, "shortest_Å": 2.1, "mean_Å": 2.2}, "Ta": {"count": 6, "shortest_Å": 2.49, "mean_Å": 3.03}}, "charge_e": 0.6, "volume_Å³": 14.7, "moment_μB": 0.0}, "jump_Å": 2.66, "neighbours_left_behind": 8, "other_atoms_that_moved_over_1_Å": ["N 1.0"], "band": [[0.0, 0.0], [0.6, 0.44], [1.5, 0.48], [1.5, 0.2], [1.7, 0.59], [2.2], [2.7, 0.38], [2.7, 0.38]], "band's_warnings": ["neb_end_point"], "moved_with_spin": false, "rise_in_the_cell's_pressure_from_start_to_top_GPa": 0.28, "estimated_change_at_a_relaxed_volume_eV": {"barrier": 0.0}}}, {"hop": 2, "cell": 1, "between_sites_of": "Ta", "no_binding": "The guest's places with and without the vacancy are 1.5 Å apart, so the difference between two sites might count as binding.", "doubts": ["At the start, the guest lies over 1 Å from its place in the hop of the host's own atom."], "barrier_eV": {"r²SCAN": 2.02, "PBEsol": 1.91, "RPBE": 1.87}, "end_over_start_eV": {"r²SCAN": 0.93, "PBEsol": 0.8, "RPBE": 0.87}, "substitution_energy_eV": {"r²SCAN": 1.57, "PBEsol": 1.94, "RPBE": 1.48}, "barrier_of_the_host's_own_atom_eV": {"r²SCAN": 0.24, "PBEsol": 0.23, "RPBE": 0.36}, "vacancy's_formation_energy_with_no_guest_eV": {"r²SCAN": 3.36, "PBEsol": 3.97, "RPBE": 2.84}, "log10_of_the_hop's_rate_per_s": {"100 °C": {"r²SCAN": -14.4, "PBEsol": -12.9, "RPBE": -12.4, "spread": 2.0}, "400 °C": {"r²SCAN": -2.0, "PBEsol": -1.2, "RPBE": -0.8, "spread": 1.2}}, "host_settled_by_eV": {"r²SCAN": 0.04}, "in_r²SCAN": {"with_no_vacancy": {"distance_from_the_site_Å": 0.7, "neighbours": {"N": {"count": 3, "shortest_Å": 2.01, "mean_Å": 2.13}, "Ta": {"count": 9, "shortest_Å": 2.48, "mean_Å": 3.09}}, "charge_e": -0.11, "volume_Å³": 17.2, "moment_μB": 0.0}, "at_the_start": {"neighbours": {"N": {"count": 4, "shortest_Å": 2.02, "mean_Å": 2.08}, "Ta": {"count": 5, "shortest_Å": 2.49, "mean_Å": 3.12}}, "charge_e": 0.55, "volume_Å³": 17.3, "moment_μB": 0.0, "atoms_near": "N 0.93 -0.30 -1.77; N 1.87 0.68 0.51; N -0.19 -0.72 1.97; N -1.93 -0.68 -0.59; Ta -1.95 1.46 -0.53; Ta 1.24 0.68 2.43; Ta -1.78 0.21 2.82; Ta -1.81 -1.11 -2.57; N -0.40 1.81 2.80; N 2.83 -1.87 1.00; N 1.92 2.50 -1.74"}, "at_the_top": {"neighbours": {"N": {"count": 5, "shortest_Å": 2.0, "mean_Å": 2.22}, "Ta": {"count": 5, "shortest_Å": 2.75, "mean_Å": 3.25}}, "charge_e": 0.96, "volume_Å³": 16.6, "moment_μB": 0.4, "cell's_moment_μB": 0.1, "moment's_size_in_each_method_μB": {"r²SCAN": 0.4, "PBEsol": 0.0, "RPBE": 0.0}, "atoms_near": "N -0.80 0.09 1.83; N 1.17 1.61 0.23; N 0.41 -1.26 -1.52; N -2.36 0.33 -0.86; N 2.19 -0.95 0.87; Ta 0.65 1.53 2.19; N -0.43 -2.93 0.58; Ta 3.01 0.71 0.02; Ta 1.90 -0.96 -2.60; Ta -0.67 -3.12 -1.41; Ta -2.54 2.37 -0.88"}, "moving_most_across_the_top": "the guest", "at_the_end": {"neighbours": {"N": {"count": 5, "shortest_Å": 1.97, "mean_Å": 2.08}, "Ta": {"count": 6, "shortest_Å": 2.83, "mean_Å": 3.15}}, "charge_e": 1.1, "volume_Å³": 14.3, "moment_μB": 0.3, "cell's_moment_μB": 0.4, "moment's_size_in_each_method_μB": {"r²SCAN": 0.3, "PBEsol": 0.0, "RPBE": 0.0}}, "jump_Å": 2.05, "neighbours_left_behind": 5, "other_atoms_that_moved_over_1_Å": ["N 2.0"], "band": [[0.0, 0.0], [0.1, 0.19], [0.2, 0.52], [0.2, 0.91], [0.2, 1.13], [0.1, 1.15], [0.1, 1.2], [0.6, 1.51], [1.1, 1.97], [1.7, 1.25], [2.0, 0.9]], "other_bands'_tops_eV": ["1.97"], "moved_with_spin": false, "rise_in_the_cell's_pressure_from_start_to_top_GPa": -0.03, "estimated_change_at_a_relaxed_volume_eV": {"barrier": 0.0}}}, {"hop": 3, "cell": 3, "between_sites_of": "Ta", "barrier_eV": {"RPBE": 1.03}, "end_over_start_eV": {"RPBE": 0.13}, "substitution_energy_eV": {"r²SCAN": 2.46, "PBEsol": 2.64, "RPBE": 2.38}, "binding_to_the_vacancy_eV": {"PBEsol": -0.68, "RPBE": -0.71}, "activation_over_the_host's_own_atom_eV": {"r²SCAN": 1.1, "PBEsol": 0.9, "RPBE": 0.93}, "barrier_of_the_host's_own_atom_eV": {"r²SCAN": 0.69, "PBEsol": 0.67, "RPBE": 0.8}, "vacancy's_formation_energy_with_no_guest_eV": {"r²SCAN": 1.88, "PBEsol": 2.37, "RPBE": 1.44}, "log10_of_the_hop's_rate_per_s": {"100 °C": {"r²SCAN": 0.8, "PBEsol": 0.9, "RPBE": -1.0, "spread": 1.9}, "400 °C": {"r²SCAN": 6.4, "PBEsol": 6.5, "RPBE": 5.5, "spread": 1.0}}, "in_r²SCAN": {"with_no_vacancy": {"distance_from_the_site_Å": 0.2, "neighbours": {"N": {"count": 5, "shortest_Å": 2.0, "mean_Å": 2.19}, "Ta": {"count": 6, "shortest_Å": 2.61, "mean_Å": 2.88}}, "charge_e": 0.47, "volume_Å³": 14.9, "moment_μB": 0.0}, "at_the_start": {"neighbours": {"N": {"count": 5, "shortest_Å": 1.92, "mean_Å": 2.14}, "Ta": {"count": 6, "shortest_Å": 2.62, "mean_Å": 3.01}}, "charge_e": 0.81, "volume_Å³": 14.0, "moment_μB": 0.0}, "at_the_top": {"neighbours": {"N": {"count": 5, "shortest_Å": 2.01, "mean_Å": 2.13}, "Ta": {"count": 6, "shortest_Å": 2.99, "mean_Å": 3.13}}, "charge_e": 1.01, "volume_Å³": 15.0, "moment_μB": 0.0, "atoms_near": "N -1.00 0.86 1.52; N 0.88 0.23 -1.82; N 1.52 1.26 0.51; N 0.24 -1.31 1.56; N -1.98 1.02 -1.18; Ta 1.13 2.62 -0.87; Ta -0.84 0.62 -2.83; Ta 1.11 -1.67 -2.27; Ta 0.32 2.32 1.97; N 2.32 -1.89 -0.70; Ta -0.42 -0.33 3.12; N -1.90 -2.67 0.16; N -0.42 3.39 0.30; Ta -0.57 -3.06 1.60; N -0.26 2.62 -2.36"}, "moving_most_across_the_top": "the guest", "at_the_end": {"neighbours": {"N": {"count": 5, "shortest_Å": 1.95, "mean_Å": 2.09}, "Ta": {"count": 5, "shortest_Å": 2.84, "mean_Å": 3.06}}, "charge_e": 1.03, "volume_Å³": 15.1, "moment_μB": 0.0}, "jump_Å": 1.7, "neighbours_left_behind": 6, "other_atoms_that_moved_over_1_Å": ["N 1.2"], "band": [[0.0, 0.0], [0.4, 0.32], [0.9, 0.46], [1.2, 0.39], [1.3, 0.87], [1.7, 0.13], [1.7, -0.1]], "moved_with_spin": false, "rise_in_the_cell's_pressure_from_start_to_top_GPa": -0.75, "estimated_change_at_a_relaxed_volume_eV": {"barrier": -0.02}}}, {"hop": 4, "cell": 3, "between_sites_of": "Ta", "barrier_eV": {"r²SCAN": 0.76, "PBEsol": 0.76, "RPBE": 0.63}, "end_over_start_eV": {"r²SCAN": -0.36, "PBEsol": -0.35, "RPBE": -0.37}, "substitution_energy_eV": {"r²SCAN": 2.15, "PBEsol": 2.23, "RPBE": 2.02}, "binding_to_the_vacancy_eV": {"r²SCAN": -0.37, "PBEsol": -0.57, "RPBE": -0.45}, "activation_over_the_host's_own_atom_eV": {"r²SCAN": -0.25, "PBEsol": -0.07, "RPBE": -0.21}, "barrier_of_the_host's_own_atom_eV": {"r²SCAN": 1.38, "PBEsol": 1.4, "RPBE": 1.28}, "vacancy's_formation_energy_with_no_guest_eV": {"r²SCAN": 1.38, "PBEsol": 1.85, "RPBE": 1.02}, "log10_of_the_hop's_rate_per_s": {"100 °C": {"r²SCAN": 2.6, "PBEsol": 2.6, "RPBE": 4.4, "spread": 1.8}, "400 °C": {"r²SCAN": 7.4, "PBEsol": 7.5, "RPBE": 8.5, "spread": 1.1}}, "in_r²SCAN": {"with_no_vacancy": {"distance_from_the_site_Å": 0.3, "neighbours": {"N": {"count": 5, "shortest_Å": 2.11, "mean_Å": 2.23}, "Ta": {"count": 7, "shortest_Å": 2.71, "mean_Å": 2.99}}, "charge_e": 0.49, "volume_Å³": 15.6, "moment_μB": 0.0}, "at_the_start": {"neighbours": {"N": {"count": 6, "shortest_Å": 2.0, "mean_Å": 2.21}, "Ta": {"count": 7, "shortest_Å": 2.81, "mean_Å": 3.04}}, "charge_e": 0.9, "volume_Å³": 13.9, "moment_μB": 0.0, "atoms_near": "N 1.87 -0.13 0.67; N -0.65 0.69 1.88; N -2.09 -0.15 -0.68; N -0.36 -1.72 1.34; N 1.15 1.74 -0.86; N 0.60 -0.54 -2.37; Ta -2.35 1.30 0.82; Ta -1.60 -2.33 -0.15; Ta 2.45 0.06 -1.44; Ta 1.13 -0.03 2.75; Ta -1.42 -0.45 -2.78; N 0.01 -3.00 -1.22; Ta 2.65 1.86 0.85; Ta -1.82 -0.90 2.68; N -1.47 3.16 0.84"}, "at_the_top": {"neighbours": {"N": {"count": 5, "shortest_Å": 2.14, "mean_Å": 2.21}, "Ta": {"count": 6, "shortest_Å": 2.47, "mean_Å": 2.94}}, "charge_e": 0.58, "volume_Å³": 14.8, "moment_μB": 0.0}, "moving_most_across_the_top": "the guest", "at_the_end": {"neighbours": {"N": {"count": 5, "shortest_Å": 2.03, "mean_Å": 2.17}, "Ta": {"count": 6, "shortest_Å": 2.58, "mean_Å": 2.95}}, "charge_e": 0.65, "volume_Å³": 14.9, "moment_μB": 0.0}, "jump_Å": 2.33, "neighbours_left_behind": 8, "other_atoms_that_moved_over_1_Å": [], "band": [[0.0, 0.0], [0.0, 0.0], [0.2, 0.0], [0.3, 0.12], [0.9, 0.77], [1.3, 0.21], [2.0, 0.2], [2.3, -0.36]], "band's_warnings": ["neb_end_point"], "moved_with_spin": false, "rise_in_the_cell's_pressure_from_start_to_top_GPa": 0.68, "estimated_change_at_a_relaxed_volume_eV": {"barrier": 0.0}}}], "run_times": ["r²SCAN relaxations and elastic bands in our DFT code, for a hop into a vacancy, 8 runs (116 atoms): 47 to 372 s each on one H200.", "searches for lower electronic states, and single points in r²SCAN, PBEsol and RPBE, in our DFT code, 14 runs (116 to 117 atoms): 40 to 170 s each on one H200.", "a search for paths on the learned potential PET-MAD-S 1.6, 4 runs (116 atoms): 599 to 750 s each on 4 vCPUs (AMD EPYC).", "r²SCAN relaxations in our DFT code, of a guest on the host's site, 4 runs (117 atoms): 234 to 635 s each on 8 vCPUs (AMD EPYC).", "r²SCAN relaxation of an element's crystal in our DFT code, 2 runs (1 to 2 atoms): 11 to 12 s each on 8 vCPUs (AMD EPYC).", "PBEsol relaxation of an element's crystal in our DFT code, 2 runs (1 to 2 atoms): 8 to 9 s each on 8 vCPUs (AMD EPYC).", "RPBE relaxation of an element's crystal in our DFT code, 2 runs (1 to 2 atoms): 8 to 9 s each on 8 vCPUs (AMD EPYC).", "searches for lower electronic states, and single points in r²SCAN, PBEsol and RPBE, in our DFT code, 2 runs (117 atoms): 46 to 49 s each on one H100."]}